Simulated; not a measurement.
{"formula": "FeSn2O2Cl2", "space_group": "C2/m", "property": "magnetic ordering temperature, exchange couplings and magnons", "method": {"name": "r²SCAN+U+rVV10 (U = 2.5 eV on Fe) fit to collinear orders' energies, with a classical Monte Carlo", "program": "The DFT code and UppASD 6.0.2", "known_error": "On oxides and fluorides with a U it was mostly too low, and came within a quarter of the measured ordering temperature for 7 of 9 in our first test but only 1 of 11 in a second, where it gave 0.1 to 2 times the measured one, and it was far too high for a ferromagnetic iodide."}, "notes": ["The couplings are from the energies of collinear orders, with the relaxed crystal held. 14 runs were made, in cells of up to 28 atoms. The k-meshes have 24 to 48 points.", "The Curie–Weiss temperature is much rougher than an ordering temperature, and can have the wrong sign where couplings compete.", "With the same couplings, quantum spins S would have mean-field and Curie–Weiss temperatures (S + 1)/S times as large as these classical ones.", "With a U the couplings and magnons may still be too strong. Classical spins order too low, which can hide that in the temperature.", "The values leave out spin–orbit coupling.", "The remaining notes are on the crystal's structure and ground state.", "In our tests on oxides, the gap in r²SCAN with a U missed measured ones by 0.5 eV on average, and was about as often too wide as too narrow.", "r²SCAN+U+rVV10 can choose the wrong magnetic order, or give one to a crystal that really has none."], "caution": "Some of these results are doubtful; see the notes after them.", "values": {"neel_temperature_K": null}, "structure": {"cell": {"a": 11.759, "b": 3.591, "c": 7.802, "beta": 124.32}, "sites": [["Fe", "2a", 0, 0, 0], ["Sn", "4i", 0.1844, 0, 0.7697], ["O", "4i", 0.1902, 0, 0.057], ["Cl", "4i", 0.4229, 0, 0.7256]], "relaxed_in": "r²SCAN+U+rVV10 (U = 2.5 eV on Fe)", "starting_structure": "a calculated one from the Alexandria database"}, "ground_state": {"method": "r²SCAN+U+rVV10", "program": "dft", "energy_above_hull_meV_per_atom": 0, "magnetic_order": "antiferromagnetic"}, "notes_on_the_results": {"notes": ["The fit is too poor for any of the figures below to be given as a value. Such a misfit comes from couplings of more than two spins, from orbitals that are filled differently in different orders, or from longer couplings than could be fitted.", "They are fitted to E = −Σ J e·e over pairs of unit vectors, so a positive J favours parallel spins. There are 4 couplings, out to 7.2 Å, which take in those of longer bonds. Of the couplings, 1 is too small to tell from none, and taken as none. The fit misses the energies by 0.27 meV per spin, where those energies span 2.4 meV per spin. The spins are Fe 4.0 μB, by the orders' net moments.", "The chief couplings in meV, each with the first atom's number of such neighbours and how their spins lie: Fe–Fe +0.71 (2 at 3.59 Å, parallel), −0.26 (4 at 6.15 Å, opposed), −0.20 (4 at 6.85 Å, opposed).", "All of one atom's couplings add up to: Fe +3.27 meV. In such a sum each counts as positive where it favours this order. In the model, parallel spins lie 1.9 meV per spin above this order, with the structure held.", "In the model this order is stable against every small turn, so no spiral, canting or other order lies lower.", "In a classical Monte Carlo (UppASD) it orders at 9.3 K, against 13 K in mean field. The Curie–Weiss temperature is −1.7 K for these classical spins.", "Magnons, by UppASD's linear spin-wave theory without anisotropy: their band is 2.3 meV wide, and long waves travel at 0.68 km/s in the fastest direction and 0.51 in the slowest."]}, "run_times": {"this_property": ["r²SCAN+U+rVV10 single point, 4 runs (14 atoms, 40 k-points, spin-polarised): 25 to 33 s each on 4 vCPUs (Intel Xeon), summing to 1.9 min.", "r²SCAN+U+rVV10 single point, 10 runs (spin-polarised): from 5 s (14 atoms, 48 k-points) to 52 s (28 atoms, 24 k-points) on 16 vCPUs, summing to 4.2 min.", "UppASD, classical Heisenberg Monte Carlo temperature scan with the model's ground state and spin waves (2 spins and 10 couplings per cell, supercells of some thousands of spins): 19 s on 16 vCPUs (AMD EPYC).", "Together these used 81 vCPU-minutes."]}}